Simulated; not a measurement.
{"formula": "K3Cr3TiO8", "space_group": "R-3m", "property": "altermagnetism and spin splitting", "method": {"name": "r²SCAN+U (U = 1 eV on Cr and 1.4 eV on Ti)", "program": "dft", "known_error": "Its classing of a given order agreed with a second analysis for all 137 antiferromagnets in our tests, so it is as sure as the calculated order and structure."}, "notes": ["These values belong to the calculated collinear order, which may well not be the real one, and another order would have others.", "The remaining notes are on the crystal's structure and ground state.", "In our tests on oxides, the gap in r²SCAN with a U missed measured ones by 0.5 eV on average, and was about as often too wide as too narrow.", "r²SCAN+U can choose the wrong magnetic order, or give one to a crystal that really has none."], "caution": "The crystal's structure or ground state is in some doubt; see the notes after the results.", "values": {"is_altermagnet": false, "largest_spin_moment_within_a_sphere_μB": 2.45}, "structure": {"cell": {"a": 5.993, "c": 18.368}, "sites": [["K", "9d", 0.5, 0, 0.5], ["Cr", "9e", 0.5, 0, 0], ["Ti", "3a", 0, 0, 0], ["O", "6c", 0, 0, 0.2777], ["O", "18h", 0.1631, 0.8369, 0.0558]], "relaxed_in": "r²SCAN+U (U = 1 eV on Cr and 1.4 eV on Ti)", "starting_structure": "a calculated one from the Alexandria database"}, "ground_state": {"method": "r²SCAN+U", "program": "dft", "energy_above_hull_meV_per_atom": 20, "magnetic_order": "antiferromagnetic"}, "notes_on_the_results": {"notes": ["In the calculated order, spins are opposed in 2/3 of the Cr–Cr pairs at 3.00 Å. The real crystal's pattern can be another.", "It isn't an altermagnet, since a translation takes one spin's atoms to the other's, which makes the two spins' bands the same at every k-point. None of the orders that were searched is one.", "The remaining notes are on the crystal's structure and ground state.", "In its magnetic order, a distortion shifts atoms by up to 0.01 Å, which is averaged out in the structure that is given."]}}